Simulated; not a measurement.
{"material": "amorphous Si₆₉Ca₃₁ oxide", "family": "silicate glasses and oxynitrides", "design": {"base": "Si", "second": "Ca", "second_percent": 31, "third": null, "third_percent": 0, "fourth": null, "fourth_percent": 0, "nitrogen": 0}, "nominal_atomic_percent": {"Ca": 11.52, "O": 62.83, "Si": 25.65}, "method": "One cell of this glass, which learned potentials quenched from the melt and DFT then relaxed. One cell's values scatter about the glass's. Springs kept the hot anions from pairing. So fast a quench leaves more disorder than a real glass has, and the composition may really crystallise or unmix. VASP then calculated the cells in r²SCAN+rVV10 at one k-point, without spin. A cell counts as relaxed if no force is over 0.15 eV/Å. A learned potential proposes how the ions follow a strain or a field, and directions in which it slides are pinned. That can leave one cell's modulus a fifth too high. The moduli are Voigt's averages, an upper bound. Neighbours are counted within 1.32 times the cation's usual distance to its three nearest anions, and their means are over the cations. The mean bond length averages each kind of bond's median. The formation energy is from the elements' crystals and molecules, whose runs had their own cutoff and k-meshes, with no correction. The electrons' responses are plain r²SCAN's. The spectrum is of independent electrons on a finer mesh, with the empty bands raised by HSE06's shift. Tauc's line is fitted where α is 30,000 to 200,000 per cm, and no gap is given where it ends well below the cells' lowest transitions. The index is at 633 nm, from ε∞ in a finite field, with that spectrum's dispersion.", "check_against_measurements": {"summary": "Against measurements on dense films and bulk glasses of oxides and oxynitrides, this method's mean error, and its root-mean-square error in a change, were: density 1% low and 5% (45 cases); Young's modulus 18% low and 21% (29 cases); index 1% high and 3% (34 cases); dielectric constant κ 3% low and 37% (76 cases); Tauc gap 13% low and 23% (31 cases, and 1 with no value). Over amorphous materials of all sorts, they were 1% high and 2% for 50 bond lengths, and 1% high and 13% for 53 coordination numbers. No formation energy or thermal conductivity was compared.", "properties": {"density": {"bar": "met", "least_change_taken_as_resolved": "12%"}, "Young's modulus": {"bar": "missed, with an error in a change of 21% (23% among films), against a bar of 11% and 64% for predicting no change", "least_change_taken_as_resolved": "26%"}, "refractive index": {"bar": "missed, with an error in a change of 4.1% among films, against a bar of 3.5% and 19% for predicting no change", "least_change_taken_as_resolved": "7%"}, "dielectric constant κ": {"bar": "missed, with an error in a change of 37% (45% among films), against a bar of 15% and 90% for predicting no change", "least_change_taken_as_resolved": "45%"}, "Tauc gap": {"bar": "missed, with an error in a change of 23%, against a bar of 9% and 39% for predicting no change", "least_change_taken_as_resolved": "26%"}, "mean bond length": {"bar": "missed, with an error in a change of 2.7% among films, against a bar of 2% and 22% for predicting no change", "least_change_taken_as_resolved": "4%"}, "mean coordination number": {"bar": "missed, with an error in a change of 13% (15% among films), against a bar of 10% and 69% for predicting no change", "least_change_taken_as_resolved": "17%"}}}, "atoms_in_the_cell": {"Ca": 12, "O": 64, "Si": 26}, "density_g_per_cm3": 2.501, "youngs_modulus_gpa": 64.368, "mean_coordination": 4.632, "mean_bond_length_angstrom": 1.926, "formation_energy_ev_per_atom": -3.091, "static_dielectric_constant": 6.035, "refractive_index": 1.553, "tauc_gap_ev": 6.564, "bulk_modulus_gpa": 54.315, "shear_modulus_gpa": 24.71, "electronic_dielectric_constant": 2.377, "hse06_gap_between_levels_at_gamma_ev": 5.566, "failures": [], "structure_from_the_learned_potential": {"cubic_cell_side_angstrom": 11.425, "positions_angstrom": {"Ca": [[7.481, 1.342, 10.617], [2.367, 8.36, 8.086], [10.172, 4.855, 6.253], [1.031, 6.264, 4.482], [3.437, 2.811, 5.696], [10.76, 1.105, 1.156], [5.602, 0.759, 7.069], [1.689, 2.994, 11.242], [5.896, 5.338, 6.598], [8.593, 5.404, 0.028], [4.019, 5.239, 9.405], [3.711, 9.621, 10.637]], "O": [[8.715, 3.364, 10.602], [7.527, 8.743, 7.027], [9.198, 8.612, 8.7], [1.567, 8.973, 10.317], [4.903, 10.117, 3.196], [6.409, 7.339, 5.119], [3.723, 3.652, 1.569], [5.037, 7.935, 7.168], [1.125, 4.446, 6.147], [4.739, 7.427, 3.1], [2.916, 5.084, 3.874], [0.752, 5.207, 10.862], [11.252, 7.342, 0.161], [4.573, 0.776, 4.988], [7.702, 11.06, 7.789], [3.1, 8.91, 1.689], [3.56, 10.251, 8.365], [10.183, 7.056, 6.517], [9.229, 1.77, 8.725], [1.181, 0.012, 8.233], [0.76, 10.641, 5.717], [3.223, 0.706, 10.018], [5.587, 8.868, 0.995], [11.043, 6.834, 8.96], [5.786, 9.999, 5.615], [4.057, 7.604, 9.572], [10.473, 5.019, 4.031], [8.047, 10.437, 9.991], [5.21, 1.791, 0.157], [4.03, 1.187, 2.332], [5.817, 2.982, 6.213], [1.355, 8.853, 3.807], [6.863, 6.67, 0.131], [3.653, 3.245, 10.097], [7.666, 3.031, 4.285], [10.652, 4.221, 8.894], [0.077, 9.105, 7.672], [7.246, 7.54, 2.599], [8.348, 4.52, 2.276], [6.003, 6.089, 8.702], [6.163, 2.989, 2.198], [6.409, 8.829, 9.256], [10.395, 2.826, 2.373], [1.403, 4.604, 1.649], [5.704, 1.528, 9.173], [10.45, 9.832, 10.881], [11.144, 2.204, 10.559], [10.442, 5.395, 1.439], [6.236, 5.229, 3.679], [8.136, 1.617, 6.352], [8.293, 8.888, 0.695], [1.279, 6.974, 2.101], [1.743, 5.344, 8.59], [1.6, 1.284, 1.252], [3.695, 4.786, 7.065], [2.223, 2.647, 3.45], [3.242, 9.892, 5.219], [8.02, 4.328, 6.54], [2.067, 6.877, 6.45], [0.642, 9.501, 1.334], [8.81, 0.128, 0.679], [3.341, 1.374, 7.445], [10.193, 11.411, 7.091], [1.929, 11.411, 3.512]], "Si": [[10.368, 7.872, 7.847], [2.807, 0.244, 8.426], [0.18, 10.668, 7.228], [4.79, 2.412, 1.602], [1.58, 8.562, 2.22], [0.276, 8.872, 11.251], [4.44, 1.861, 10.085], [6.2, 8.555, 6.203], [8.849, 0.75, 7.512], [0.475, 5.964, 0.958], [8.913, 10.16, 11.322], [2.176, 5.351, 6.943], [4.601, 10.664, 4.7], [7.8, 9.493, 8.555], [7.013, 7.963, 1.006], [10.02, 4.322, 2.664], [7.398, 3.01, 5.893], [4.605, 8.83, 2.298], [1.8, 10.227, 4.594], [9.978, 2.891, 9.726], [7.098, 3.939, 3.108], [5.467, 7.599, 8.761], [2.411, 1.24, 2.607], [0.289, 5.425, 9.317], [2.56, 4.117, 2.697], [6.186, 6.851, 3.587]]}}, "structure_relaxed_by_dft": {"cubic_cell_side_angstrom": 11.406, "positions_angstrom": {"Ca": [[7.465, 1.368, 10.635], [2.253, 8.26, 8.148], [10.145, 4.861, 6.207], [1.032, 6.271, 4.461], [3.455, 2.789, 5.686], [10.736, 1.087, 1.203], [5.647, 0.774, 7.03], [1.676, 3.013, 11.235], [5.866, 5.358, 6.585], [8.599, 5.435, 0.003], [4.002, 5.198, 9.394], [3.705, 9.578, 10.605]], "O": [[8.661, 3.381, 10.593], [7.534, 8.718, 7.018], [9.155, 8.563, 8.736], [1.55, 8.921, 10.345], [4.976, 10.102, 3.171], [6.419, 7.329, 5.079], [3.741, 3.645, 1.585], [5.058, 7.869, 7.137], [1.095, 4.437, 6.127], [4.716, 7.416, 3.081], [2.929, 5.085, 3.885], [0.837, 5.261, 10.844], [11.161, 7.328, 0.188], [4.594, 0.783, 4.955], [7.715, 11.033, 7.768], [3.082, 8.947, 1.712], [3.468, 10.137, 8.325], [10.158, 7.045, 6.527], [9.235, 1.774, 8.741], [1.166, 0.051, 8.252], [0.813, 10.629, 5.74], [3.284, 0.624, 9.987], [5.555, 8.843, 0.959], [11.096, 6.874, 8.946], [5.795, 9.983, 5.619], [4.025, 7.561, 9.544], [10.451, 5.06, 3.998], [8.001, 10.433, 9.98], [5.212, 1.801, 0.14], [4.021, 1.158, 2.305], [5.802, 2.999, 6.193], [1.329, 8.842, 3.811], [6.847, 6.665, 0.08], [3.613, 3.192, 10.052], [7.677, 3.05, 4.296], [10.629, 4.251, 8.939], [0.033, 9.127, 7.68], [7.222, 7.509, 2.556], [8.338, 4.511, 2.255], [5.981, 6.047, 8.702], [6.174, 2.935, 2.21], [6.369, 8.813, 9.231], [10.378, 2.802, 2.43], [1.412, 4.6, 1.659], [5.726, 1.534, 9.139], [10.416, 9.83, 10.848], [11.1, 2.235, 10.608], [10.439, 5.326, 1.393], [6.21, 5.207, 3.647], [8.104, 1.652, 6.387], [8.27, 8.885, 0.69], [1.292, 6.977, 2.076], [1.749, 5.331, 8.556], [1.591, 1.294, 1.239], [3.684, 4.752, 7.039], [2.238, 2.639, 3.45], [3.277, 9.859, 5.147], [7.996, 4.37, 6.545], [2.066, 6.862, 6.421], [0.591, 9.493, 1.353], [8.789, 0.145, 0.683], [3.374, 1.315, 7.424], [10.192, 0.04, 7.045], [1.911, 11.392, 3.499]], "Si": [[10.333, 7.875, 7.853], [2.809, 0.193, 8.402], [0.183, 10.684, 7.23], [4.792, 2.391, 1.598], [1.563, 8.57, 2.221], [0.234, 8.851, 11.249], [4.444, 1.83, 10.046], [6.211, 8.528, 6.184], [8.843, 0.766, 7.518], [0.479, 5.96, 0.958], [8.882, 10.159, 11.303], [2.171, 5.331, 6.909], [4.638, 10.649, 4.669], [7.774, 9.474, 8.551], [6.989, 7.95, 0.97], [10.003, 4.311, 2.653], [7.388, 3.044, 5.899], [4.601, 8.826, 2.284], [1.816, 10.21, 4.587], [9.946, 2.909, 9.748], [7.094, 3.924, 3.095], [5.444, 7.562, 8.746], [2.403, 1.235, 2.594], [0.314, 5.445, 9.311], [2.57, 4.115, 2.705], [6.166, 6.831, 3.556]]}}, "run_times": ["melt and quench on the learned potential PET-MAD-S 1.6 (with VASP's single points, to correct its pressure), 6 runs (100 to 102 atoms): 7,943 to 8,401 s each on 4 vCPUs (AMD EPYC).", "r²SCAN+rVV10 relaxation in VASP, 6 runs (100 to 102 atoms): 415 to 1,097 s each on 16 vCPUs (AMD EPYC, Intel Xeon).", "r²SCAN response to a field in VASP, 4 runs (100 to 102 atoms): 770 to 2,096 s each on 16 vCPUs (AMD EPYC, Intel Xeon).", "r²SCAN response to a field in VASP (again, by damped steps, as the Born charges had missed their sum rule), 2 runs (100 to 102 atoms): 2,697 to 2,838 s each on 16 vCPUs (AMD EPYC).", "r²SCAN+rVV10 force constants in VASP, 4 runs (100 to 102 atoms): 515 to 770 s each on 16 vCPUs (AMD EPYC).", "r²SCAN+rVV10 elastic constants in VASP, 6 runs (100 to 102 atoms): 848 to 1,138 s each on 16 vCPUs (AMD EPYC).", "HSE06 levels in VASP, 4 runs (100 to 102 atoms): 201 to 268 s each on 16 vCPUs (AMD EPYC, Intel Xeon).", "r²SCAN optical spectrum in VASP, 4 runs (100 to 102 atoms): 711 to 848 s each on 16 vCPUs (AMD EPYC)."]}